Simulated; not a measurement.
{"fragment": "HCOO", "formula": "CHO2", "face": "Mo(111)", "about": "Part of a network of reactions for the thermal atomic layer deposition of Mo on itself. The slab was cut from the crystal at rev-vdW-DF2's lattice (a = 3.149 Å), and is 9.7 Å thick, with its lowest 50% of atoms held. In rev-vdW-DF2 its surface energy is 8% above that of the lowest face that was tried, (110). In rev-vdW-DF2's tests of this slab with Cl, CO and an adatom, a finer k-mesh than the energies' moved an energy of adsorption by up to 0.03 eV (1.5%), a wider cell (where the site was the same) by 0.010 eV (0.6%), and more held layers by 0.06 eV (3.7%), where the percentages are of those energies' mean size.", "method": "Plane-wave PAW DFT. rev-vdW-DF2 made the structures and vibrations, from starts that learned potentials proposed, and r²SCAN+rVV10, optB88-vdW and RPBE are single points on those structures. optB88-vdW is close kin to rev-vdW-DF2, so their agreement shows little, and RPBE has no dispersion, so it binds large fragments too weakly. A star marks what is adsorbed. Each fragment is alone in its cell on a clean face, where a film that grows is crowded and rough. Energies are electronic, with no zero-point energy unless they say so. The slab is Mo84, with its lowest 42 atoms held, in a cell of 1.20 nm² by 27.5 Å, with a dipole correction. Its k-mesh is 2×2 shifted for structures and 3×3 shifted for energies, which are extrapolated from a Gaussian smearing of 0.2 eV. Each energy had a search for lower electronic states. rev-vdW-DF2's also tested for a magnet, and the other methods have spin only where it found one. Free molecules and solids were relaxed in rev-vdW-DF2 too, in cells and meshes of their own, and each method has one cutoff for them and the slab. Atoms count as bonded within 1.22 times the sum of their covalent radii plus 0.1 Å, and hollows of different stacking aren't told apart. Wavenumbers are with the slab held still, so by the reduced mass the stretch of a bond to one of its atoms is too low, by up to about half where that atom is much the lighter.", "search": "The learned potential PET-MAD relaxed 112 starts, which were made by docking it at random sites. It then tried 64 changes to the lowest. Another learned potential relaxed 144 more starts. DFT relaxed 3 of the proposed structures.", "known_errors": ["Against 9 binding energies of H, O and small molecules on Ru, Rh and Ir, derived from measurements, the mean absolute error was 0.33 eV (29% of the mean size) in rev-vdW-DF2, 0.49 (43%) in r²SCAN+rVV10, 0.33 (29%) in optB88-vdW and 0.29 (25%) in RPBE. In rev-vdW-DF2, all of them were too strong. RPBE's error is mostly that of NH₃ and two alkanes, which it binds too weakly or not at all. In rev-vdW-DF2, 7 differences between them of over 0.2 eV (0.61 on average) were 25% off, and 100% had the right sign. So rev-vdW-DF2 missed our pass mark (0.2 eV and 25%, with differences under 50% off and 85% right in sign). Trends between faces are barely tested. No measured case had a halogen, a precursor or a large ligand, or was on Mo or a compound.", "A random 75 early fragments were searched again, about three times as hard and from another seed. In rev-vdW-DF2 that found a state over 0.1 eV lower (3% of a mean formation energy) in 6 of them, by at most 0.8 eV. The larger ones among them had had about 50 to 65 starts on PET-MAD, where later ones have 112."], "first_starts_that_became_something_else_on_PET-MAD": {"CO2* + H*": 1}, "formation_energy_eV": {"reaction": "2 H2O(g) + CH4(g) → HCOO* + 3.5 H2(g)", "rev-vdW-DF2": -0.25, "r²SCAN+rVV10": -0.23, "optB88-vdW": -0.41, "RPBE": 0.62, "range": "1.03 eV, 273% of their mean size (0.18 eV without RPBE)", "signs": "differ, but only by RPBE's"}, "in_rev-vdW-DF2": {"bonded": "O to 2 Mo; O to 1 Mo", "bonds_to_the_slab_Å": {"O1–Mo(s)": [2.23, 2.26], "O4–Mo(s)": [2.14]}, "own_bonds_Å": {"O1–C2": 1.29, "C2–H3": 1.1, "C2–O4": 1.25}, "bader_charge_e": -0.76, "bader_charges_e": {"O1": -1.21, "C2": 1.55, "H3": 0.08, "O4": -1.18}, "work_function_eV": {"clean": 4.27, "with_it": 3.99}, "d_band_centre_of_the_bonded_atoms_when_clean_eV": -0.13, "largest_move_of_a_slab_atom_Å": 0.12, "wavenumbers_cm-1": "78 128 182 250 289 308 726 928 1241 1320 1485 2975", "poses_and_their_eV_above_it_on_the_structures_mesh": [["O to 2 Mo; O to 1 Mo", 0.0], ["O to 1 Mo (×2)", 0.12], ["O to 1 Mo; C to 2 Mo; O to 2 Mo", 0.19]], "structure_Å": "O1 0.00 0.00 1.42; C2 -0.94 0.30 2.25; H3 -0.62 0.73 3.22; O4 -2.16 0.11 2.03; Mo(s) -0.47 -0.68 -0.65; Mo(s) 1.24 1.30 0.05; Mo(s) -3.05 -0.19 0.10"}, "run_times": ["a search for a fragment's poses with the learned potential PET-MAD (88 atoms): 463 s on 16 vCPUs (Intel Xeon).", "relaxations with a learned potential, and not DFT (88 atoms): 27 s on one shared H100.", "rev-vdW-DF2 relaxation of a slab, 4 runs (84 to 88 atoms): 71 to 190 s each on 16 vCPUs (AMD EPYC, Intel Xeon).", "rev-vdW-DF2 single point on a slab, with a search for lower electronic states, 2 runs (84 atoms): 73 to 595 s each on 16 vCPUs (AMD EPYC, Intel Xeon).", "r²SCAN+rVV10 single point on a slab, with a search for lower electronic states, 2 runs (84 to 88 atoms): 220 to 283 s each on 16 vCPUs (AMD EPYC).", "optB88-vdW single point on a slab, with a search for lower electronic states, 2 runs (84 to 88 atoms): 70 to 100 s each on 16 vCPUs (AMD EPYC, Intel Xeon).", "RPBE single point on a slab, with a search for lower electronic states, 2 runs (84 to 88 atoms): 80 to 87 s each on 16 vCPUs (AMD EPYC).", "a run of the DFT code that needed more memory (88 atoms): 1,563 s on 16 vCPUs (Intel Xeon).", "rev-vdW-DF2 single point on a slab, with a search for lower electronic states (88 atoms): 234 s on 32 vCPUs (AMD EPYC).", "rev-vdW-DF2 force constants of an adsorbate by finite differences in the DFT code (88 atoms): 650 s on 16 vCPUs (AMD EPYC)."]}